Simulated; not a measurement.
{"step": "(Cp)* → CHCHCHCHCH*", "abbreviations": {"Cp": "cyclopentadienyl, C5H5"}, "face": "δ-Ni₂Si(100)", "about": "Part of a network of reactions for the thermal atomic layer deposition of Ni2Si on itself. The slab was cut from the crystal at rev-vdW-DF2's lattice (a = 5.016, b = 3.715, c = 7.040 Å), and is 6.9 Å thick, with its lowest 44% of atoms held and Ni outermost. In rev-vdW-DF2 it had the lowest surface energy, by only 1 to 3%, of 57 endings of 9 low-index faces that aren't polar, each in its smallest cell, at chemical potentials midway between those of the film's equilibria with its two neighbouring solids. In rev-vdW-DF2's tests of this slab with Cl, CO and an adatom, a finer k-mesh than the energies' moved an energy of adsorption by up to 0.007 eV (0.5%), a wider cell (where the site was the same) by 0.009 eV (0.7%), and more held layers by 0.07 eV (5.0%), where the percentages are of those energies' mean size. The film is taken to be this form of the crystal, though it may grow in another, or be amorphous.", "method": "Plane-wave PAW DFT in our DFT code. rev-vdW-DF2 made the structures and vibrations, from starts that learned potentials proposed, and r²SCAN+rVV10, optB88-vdW and RPBE are single points on those structures. optB88-vdW is close kin to rev-vdW-DF2, so their agreement shows little, and RPBE has no dispersion, so it binds large fragments too weakly. A star marks what is adsorbed. Each fragment is alone in its cell on a clean face, where a film that grows is crowded and rough. Energies are electronic, with no zero-point energy unless they say so. The slab is Ni48Si24, with its lowest 32 atoms held, in a cell of 1.05 nm² by 22.5 Å, with a dipole correction. Its k-mesh is 2×2 shifted for structures and 3×3 for energies, which are extrapolated from a Gaussian smearing of 0.2 eV. Each energy had a search for lower electronic states. rev-vdW-DF2's also tested for a magnet, and the other methods have spin only where it found one. Wavenumbers are with the slab held still, so by the reduced mass the stretch of a bond to one of its atoms is too low, by up to about half where that atom is much the lighter. Reactants and products are each at their lowest found, and apart, from runs that aren't among those timed here. Atoms count as bonded within 1.22 times the sum of their covalent radii plus 0.1 Å, and hollows of different stacking aren't told apart.", "search": "The learned potential PET-MAD began 18 scans and 40 guesses with the bonds half made, and refined the lowest, which it also tried at 24 other places. Another learned potential climbed from 32 copies of the lowest tops. DFT tried 3 of the lowest paths, and a lower one may exist. Moves between sites and conformers are taken to be faster than the step. One calculator jumped between all these structures, which is the likely cause of any warning on its trajectory's energy.", "known_errors": ["Against 15 barriers of small molecules on Ru, Rh, Ir and NiAl, derived from measurements (three are those of functionals that match molecular beams, one of them RPBE), the mean absolute error was 0.41 eV (46% of the mean size) in rev-vdW-DF2, 0.50 (55%) in r²SCAN+rVV10, 0.35 (39%) in optB88-vdW and 0.16 (18%) in RPBE. On average rev-vdW-DF2 put the 7 from the gas 0.56 eV (77%) too low, the 5 splittings on the surface 0.29 eV (31%) too low and the 3 recombinations 0.28 eV (22%) too high. In rev-vdW-DF2, 29 differences between them of over 0.2 eV (0.87 on average) were 58% off, and 86% had the right sign. So rev-vdW-DF2 missed our pass mark (0.2 eV and 25%, with differences under 50% off and 85% right in sign). RPBE met it. Trends between faces are barely tested. No measured case had a halogen, a precursor or a large ligand, or was on Mo or a silicide.", "A random 162 steps were searched again on PET-MAD alone, about three times as hard and from another seed. In rev-vdW-DF2 its top was over 0.1 eV lower (about 14% of a typical barrier) in 24, and that much higher in 11. Only 10 of the lower ones were converged saddles that lead to the products, and those were at most 0.5 eV lower.", "As a test of the program alone, VASP made r²SCAN+rVV10 single points on the same structures for 1099 steps of smaller fragments without spin. Its barriers differed from our DFT code's by a mean 0.004 eV (0.6% of their mean size), and by at most 0.03."], "outcome": "The top is a saddle that was converged on DFT's forces, with a negative curvature along its mode. DFT relaxations from its two sides gave the structures before and after it. Those could stop at 0.05 eV/Å, so either may be a shelf and no true minimum.", "top_above_the_reactants_eV": {"rev-vdW-DF2": 1.07, "r²SCAN+rVV10": 1.11, "optB88-vdW": 1.1, "RPBE": 1.13, "range": "0.06 eV, 5% of their mean size (0.04 eV without RPBE)"}, "reaction_energy_eV": {"rev-vdW-DF2": 0.86, "r²SCAN+rVV10": 0.86, "optB88-vdW": 0.87, "RPBE": 0.92, "range": "0.06 eV, 7% of their mean size (0.01 eV without RPBE)", "signs": "agree"}, "rates": {"about": "By transition-state theory, at kT/h over the highest in free energy of the top and the two sides, with no tunnelling, diffusion or count of equivalent paths. Where two fragments meet, a constant is per site, and is to be multiplied by both coverages. The adsorbate's atoms vibrate harmonically on a rigid slab, with imaginary modes and those under 50 cm⁻¹ raised to that, which understates the entropy of what is loosely bound.", "°C": [200, 300, 400], "forward": {"rev-vdW-DF2_zero_point_change_to_the_top_eV": -0.04, "rev-vdW-DF2_prefactor_over_the_top_at_300_°C_per_s": "1.1e+12", "log10_rate_constant_per_s": {"rev-vdW-DF2": [1.0, 2.9, 4.3], "r²SCAN+rVV10": [0.6, 2.6, 4.0], "optB88-vdW": [0.7, 2.7, 4.1], "RPBE": [0.4, 2.4, 3.9], "range": [0.6, 0.5, 0.4], "range_without_RPBE": [0.4, 0.3, 0.3]}}, "backward": {"rev-vdW-DF2_zero_point_change_to_the_top_eV": -0.02, "rev-vdW-DF2_prefactor_over_the_top_at_300_°C_per_s": "6.2e+12", "log10_rate_constant_per_s": {"rev-vdW-DF2": [10.8, 11.1, 11.4], "r²SCAN+rVV10": [10.3, 10.8, 11.1], "optB88-vdW": [10.5, 10.9, 11.2], "RPBE": [10.8, 11.2, 11.4], "range": [0.5, 0.4, 0.3], "range_without_RPBE": [0.5, 0.3, 0.3]}}}, "in_rev-vdW-DF2": {"apart": {"(Cp)*": "C to 1 Ni (×5)", "CHCHCHCHCH*": "C to 2 Ni (×2); C to 1 Ni (×3)"}, "along_the_path": {"before": {"eV_against_the_top_on_the_structures_mesh": -1.08, "parting_C1–C3_Å": 1.44, "bonded": "C to 1 Ni (×5)"}, "top": {"eV_against_the_top_on_the_structures_mesh": 0.0, "parting_C1–C3_Å": 2.09, "bonded": "C to 2 Ni (×2); C to 1 Ni (×3)"}, "after": {"eV_against_the_top_on_the_structures_mesh": -0.21, "parting_C1–C3_Å": 2.61, "bonded": "C to 2 Ni (×2); C to 1 Ni (×3)"}}, "at_the_top": {"bonds_to_the_slab_Å": {"C1–Ni(s)": [1.96, 2.18], "C3–Ni(s)": [1.93, 2.06], "C5–Ni(s)": [2.13], "C7–Ni(s)": [2.08], "C9–Ni(s)": [2.05]}, "own_bonds_Å": {"C3–C5": 1.41, "C5–C7": 1.48, "C1–C9": 1.42, "C7–C9": 1.46}, "bader_charge_e": -0.55, "bader_charges_e": {"C1": -0.25, "C3": -0.26, "C5": -0.08, "C7": -0.11, "C9": -0.1}, "work_function_eV": {"clean": 4.95, "with_it": 4.36}, "d_band_centre_of_the_bonded_atoms_when_clean_eV": -1.48, "largest_move_of_a_slab_atom_Å": 0.65, "wavenumbers_cm-1": "326i 121 185 241 300 375 449 518 534 578 703 723 749 807 835 879 918 963 1057 1060 1164 1189 1281 1327 1365 3005 3010 3028 3036 3049", "structure_Å": "C1 0.00 0.00 1.49; H2 -0.67 -0.64 2.08; C3 -0.11 2.08 1.45; H4 -0.82 2.66 2.05; C5 1.28 2.33 1.56; H6 1.63 3.21 2.11; C7 2.18 1.15 1.51; H8 3.12 1.26 2.05; C9 1.39 -0.05 1.77; H10 1.81 -0.82 2.43; Ni(s) 1.16 -1.13 0.04; Ni(s) -1.01 0.99 0.14; Ni(s) 0.48 3.00 -0.30; Ni(s) 2.98 0.61 -0.32"}}, "run_times": ["a search for a fragment's poses with the learned potential PET-MAD (82 atoms): 572 s on 16 vCPUs (AMD EPYC).", "a search for a step's saddles with the learned potential PET-MAD (82 atoms): 689 s on 16 vCPUs (AMD EPYC).", "rev-vdW-DF2 search for a saddle and its ends in our DFT code, with the learned potential PET-MAD choosing the steps (82 atoms): 500 s on 16 vCPUs (AMD EPYC).", "rev-vdW-DF2 relaxation of a slab in our DFT code (72 atoms): 23 s on 16 vCPUs (AMD EPYC).", "rev-vdW-DF2 single point on a slab in our DFT code, with a search for lower electronic states, 3 runs (72 to 82 atoms): 21 to 215 s each on 16 vCPUs (AMD EPYC).", "r²SCAN+rVV10 single point on a slab in our DFT code, with a search for lower electronic states, 2 runs (72 to 82 atoms): 89 to 181 s each on 16 vCPUs (AMD EPYC, Intel Xeon).", "optB88-vdW single point on a slab in our DFT code, with a search for lower electronic states, 2 runs (72 to 82 atoms): 32 to 46 s each on 16 vCPUs (AMD EPYC).", "RPBE single point on a slab in our DFT code, with a search for lower electronic states, 2 runs (72 to 82 atoms): 26 to 40 s each on 16 vCPUs (AMD EPYC).", "searches for saddles and their ends with a learned potential, and not DFT (82 atoms): 18 s on one shared H100.", "rev-vdW-DF2 force constants of an adsorbate by finite differences in our DFT code, 2 runs (82 atoms): 373 to 482 s each on 16 vCPUs (AMD EPYC, Intel Xeon)."]}